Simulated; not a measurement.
{"formula": "KNOF2", "space_group": "Pnma", "property": "surface energy and band edges", "of": {"face": "(0 0 1)", "termination": "O, with K at 0.40 Å beneath it as cut"}, "method": {"name": "r²SCAN on a slab, with HSE06 for the band edges that are marked so", "program": "dft", "known_error": "In our tests on ten faces, ionisation energies were on average 0.4 eV off in HSE06 and 0.8 in r²SCAN, and up to 1.1 and 1.7 too low (MgO), and seven faces' affinities 0.3 and 0.4 eV off on average, and up to 0.9 and 1.2; the surface energy is untested."}, "notes": ["The band edges are the crystal's own, and leave out the face's states in the gap.", "The slab is bare and stoichiometric. A learned potential (PET-OMat) chose its cut and starting positions, from which r²SCAN relaxed it, with its middle held. A reconstruction may have been missed.", "The remaining notes are on the crystal's structure and ground state.", "The gap in r²SCAN is typically 20 to 30% too narrow, by our tests."], "caution": "The crystal's structure or ground state is in some doubt; see the notes after the results.", "values": {"surface_energy_J_per_m2": 0.2, "ionisation_energy_eV": 6.8, "electron_affinity_eV": 3.03, "ionisation_energy_hse06_eV": 7.58, "electron_affinity_hse06_eV": 2.48, "gap_at_face_eV": 3.56, "filled_surface_states_above_valence_top_eV": 0.21, "tensile_surface_stress_averaged_over_directions_N_per_m": 0.0, "outer_atoms_move_out_from_slab_middle_A": {"O": 0.04}}, "structure": {"cell": {"a": 6.838, "b": 6.279, "c": 7.309}, "sites": [["K", "4c", 0.1152, 0.25, 0.1172], ["N", "4c", 0.0191, 0.25, 0.7117], ["O", "4c", 0.0485, 0.25, 0.5628], ["F", "8d", 0.1739, 0.0186, 0.8156]], "relaxed_in": "r²SCAN", "starting_structure": "a calculated one from the Materials Project", "slab": {"atoms": 60, "thickness_A": 21.9, "surface_cell": {"a": 6.28, "b": 6.84, "gamma": 90.0}}}, "ground_state": {"method": "r²SCAN", "program": "dft", "energy_above_hull_meV_per_atom": 0, "magnetic_order": "none"}, "notes_on_the_results": {"notes": ["The cut breaks 9.3 K–F (2.67 Å), 9.3 K–O (3.24 to 3.29 Å) and 4.7 K–N (3.04 Å) bonds per nm², for the two new faces together.", "Another cut of this face gives 0.23 J/m².", "The remaining notes are on the crystal's structure and ground state.", "The crystal's relaxation moved far from the starting structure."]}, "run_times": {"this_property": ["The learned potential PET-OMat, first guess at the structure, which DFT may not use (20 atoms): 8 s on 4 vCPUs (AMD EPYC).", "The learned potential PET-OMat, screening and relaxations of candidate slabs, 3 runs (at most 128 atoms): from 3.0 min (1 face) to 16 min (12 faces) on 16 vCPUs (AMD EPYC), summing to 23 min.", "r²SCAN relaxation in a fixed cell, 10 runs (cell with vacuum): from 18 s (60 atoms, 9 k-points, 7 steps) to 3.2 min (120 atoms, 6 k-points, 7 steps) on 16 vCPUs, summing to 8.7 min.", "r²SCAN single point, 9 runs (cell with vacuum): from 10 s (80 atoms, 2 k-points) to 50 s (120 atoms, 6 k-points) on 16 vCPUs (Intel Xeon), summing to 3.9 min.", "r²SCAN single point, 9 runs: from 14 s (20 atoms, 48 k-points) to 71 s (40 atoms, 12 k-points, cell with vacuum) on 4 vCPUs (Intel Xeon), summing to 5.0 min.", "r²SCAN single point with band energies, 5 runs (cell with vacuum): from 33 s (60 atoms, 12 k-points, bands at 16 k-points) to 91 s (120 atoms, 6 k-points, bands at 14 k-points) on 16 vCPUs (Intel Xeon), summing to 4.9 min.", "r²SCAN single point with band energies, 2 runs (20 atoms, bands at 1 k-point): 11 s (3×3×3 k-mesh) and 12 s (36 k-points) on 4 vCPUs (Intel Xeon).", "HSE06 single point with band energies (20 atoms, 3×3×3 k-mesh, bands at 2 k-points): 19 s on 16 vCPUs (Intel Xeon).", "HSE06 single point, 5 runs (cell with vacuum): from 32 s (40 atoms, 4 k-points) to 1.9 min (80 atoms, 2 k-points) on 16 vCPUs (Intel Xeon), summing to 4.8 min.", "Together these used 12 vCPU-hours.", "These runs were for 5 cuts of its faces together."]}}